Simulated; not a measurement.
{"formula": "Yb2O2Se", "space_group": "P-3m1", "property": "surface energy and work function", "of": {"face": "(0 1 -1 1)", "termination": "O, with Yb at 0.75 Å beneath it as cut"}, "method": {"name": "r²SCAN on a slab", "program": "dft", "known_error": "In our r²SCAN tests on four faces of Fe and Ni, work functions were 0.25 to 1.0 eV too low, and Fe's mean surface energy matched measurement; other magnets' are untested."}, "notes": ["The slab was started in the crystal's magnetic order, and no other was tried at the face.", "Its f electrons can settle in other orbitals than the crystal's, which isn't checked directly. In our tests that moved a metal's surface energy by about 0.1 J/m², and made an oxide's far too high.", "The surface stress is rough: in our test on one face of a metal, it went from 0.8 to 1.9 N/m with the mesh and the thickness.", "The moments are sizes, for each element's outermost atoms, however deep those lie. Each is within a sphere whose radius is about 0.4 of its atom's shortest bond, so a change in that bond at the face changes the value by that alone.", "The cut breaks 7.1 Yb–O (2.23 Å) and 7.1 Yb–Se (2.96 Å) bonds per nm², for the two new faces together.", "The slab is bare and stoichiometric. A learned potential (PET-OMat) chose its cut and starting positions, from which r²SCAN relaxed it. A reconstruction may have been missed, and no other thickness was tried.", "The values leave out spin–orbit coupling.", "The remaining notes are on the crystal's structure and ground state.", "r²SCAN binds trivalent Yb too weakly, by about 0.6 eV for each Yb atom beyond its usual error, and divalent YbCl₂ by 0.4, in our tests against measurement. It also puts Yb's filled 4f levels too high, which narrows the gap of a compound of divalent Yb or closes it.", "r²SCAN can give a metal moments that are too large, or that the real one lacks, and can choose the wrong order."], "caution": "Some of these results are doubtful; see the notes after them.", "values": {"surface_energy_J_per_m2": 0.73, "work_function_eV": 5.38, "tensile_surface_stress_averaged_over_directions_N_per_m": 1.8, "outer_atoms_move_out_from_slab_middle_A": {"O": -0.15}, "moment_within_spheres_of_topmost_atoms_μB": {"Yb": 0.85}, "their_moment_within_spheres_in_the_crystal_μB": {"Yb": 0.82}}, "structure": {"cell": {"a": 3.748, "c": 6.832}, "sites": [["Yb", "2d", "1/3", "2/3", 0.2958], ["O", "2d", "1/3", "2/3", 0.6255], ["Se", "1a", 0, 0, 0]], "relaxed_in": "r²SCAN", "starting_structure": "a measured one from the Crystallography Open Database", "slab": {"atoms": 20, "thickness_A": 11.7, "surface_cell": {"a": 3.75, "b": 7.79, "gamma": 103.9}}}, "ground_state": {"method": "r²SCAN", "program": "dft", "energy_above_hull_meV_per_atom": 0, "magnetic_order": "ferromagnetic", "kind_of_order_is_decided_in_this_method": false}, "notes_on_the_results": {"notes": ["Those differ slightly, which adds to the error of any difference between the runs, and can by itself fail a check.", "The remaining notes are on the crystal's structure and ground state.", "The magnetic order is undecided, since the lowest states are too close to rank with confidence.", "With an open 4f shell on Yb, the crystal may really have a gap: in our tests r²SCAN left none in NaYbS₂, to which HSE06 gave 2.2 eV."]}, "run_times": {"this_property": ["The learned potential PET-OMat, first guess at the structure, which DFT may not use (5 atoms): 10 s on 4 vCPUs (Intel Xeon).", "The learned potential PET-OMat, screening and relaxations of candidate slabs, 3 runs (at most 96 atoms): from 23 s (1 face) to 2.3 min (13 faces) on 16 vCPUs (AMD EPYC), summing to 3.2 min.", "r²SCAN relaxation in a fixed cell, 2 runs (spin-polarised, cell with vacuum): 1.8 min (20 atoms, 50 k-points, 5 steps) and 2.6 min (40 atoms, 30 k-points, 6 steps) on 16 vCPUs (Intel Xeon).", "r²SCAN single point, 6 runs (spin-polarised): from 6 s (5 atoms, 2,250 k-points) to 4.5 min (40 atoms, 64 k-points, cell with vacuum) on 16 vCPUs, summing to 9.2 min.", "r²SCAN relaxation in a fixed cell (10 atoms, 100 k-points, spin-polarised, cell with vacuum, 3 steps): 68 s on 16 vCPUs (Intel Xeon).", "Together these used 4.8 vCPU-hours.", "These runs were for 3 cuts of its faces together."]}}